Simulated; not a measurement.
{"formula": "CsGdFeO3", "space_group": "P2_1/m", "property": "magnetic ordering temperature, exchange couplings and magnons", "method": {"name": "r²SCAN linear response, with a classical Monte Carlo", "program": "The DFT code and UppASD 6.0.2"}, "notes": ["These values belong to the calculated collinear order, which may well not be the real one, and another order would have others.", "The spins are turned slightly, with all the electrons free to relax, and the energy is mapped on E = −Σ J e·e over pairs of unit vectors, so a positive J favours parallel spins.", "The response leaves out the U with which the crystal was relaxed.", "The model leaves out anisotropy, which can hold a collinear order against a small gain.", "The Curie–Weiss temperature is much rougher than an ordering temperature, and can have the wrong sign where couplings compete.", "A coupling's neighbours are the number of such pairs that an atom of its first site has, on average.", "An element's sites are numbered as they come in the structure.", "The remaining notes are on the crystal's structure and ground state.", "In our tests on oxides, the gap in r²SCAN with a U missed measured ones by 0.5 eV on average, and was about as often too wide as too narrow.", "r²SCAN+U can choose the wrong magnetic order, or give one to a crystal that really has none.", "With a U, an order of the d orbitals can distort a crystal far more than it really does."], "caution": "Some of these results are doubtful; see the notes after them.", "structure": {"cell": {"a": 3.614, "b": 9.332, "c": 6.95, "beta": 104.91}, "sites": [["Cs", "2e", 0.2598, 0.25, 0.5253], ["Gd", "2a", 0, 0, 0], ["Fe", "2e", 0.5353, 0.25, 0.0627], ["O", "2e", 0.949, 0.25, 0.9158], ["O", "4f", 0.4036, 0.5643, 0.7996]], "relaxed_in": "r²SCAN+U (U = 2.5 eV on Fe)", "starting_structure": "a calculated one from the Open Quantum Materials Database"}, "values": {"neel_temperature_K": null, "mean_field_temperature_K": null, "curie_weiss_temperature_K": -161, "model_keeps_the_order": false, "magnon_bandwidth_meV": null, "mean_spins_with_what_they_induce_μB": {"Gd": 6.98, "Fe": 3.91}, "chief_couplings": [{"pair": "Gd–Fe", "distance_Å": 2.97, "neighbours": 2, "spins": "opposed", "J_meV": -11.7}, {"pair": "Gd–Fe", "distance_Å": 2.99, "neighbours": 2, "spins": "parallel", "J_meV": -7.9}, {"pair": "Gd–Gd", "distance_Å": 3.61, "neighbours": 2, "spins": "opposed", "J_meV": -1.5}, {"pair": "Fe–Fe", "distance_Å": 3.61, "neighbours": 2, "spins": "opposed", "J_meV": -11.6}, {"pair": "Fe–Fe", "distance_Å": 4.74, "neighbours": 2, "spins": "opposed", "J_meV": -2.9}, {"pair": "Fe–Fe", "distance_Å": 5.94, "neighbours": 2, "spins": "parallel", "J_meV": 0.9}, {"pair": "Fe–Fe", "distance_Å": 5.98, "neighbours": 2, "spins": "parallel", "J_meV": 1.4}, {"pair": "Fe–Fe", "distance_Å": 6.96, "neighbours": 4, "spins": "half opposed", "J_meV": 0.02}]}, "ground_state": {"method": "r²SCAN+U", "program": "dft", "energy_above_hull_meV_per_atom": 163, "magnetic_order": "antiferromagnetic", "kind_of_order_is_decided_in_this_method": false}, "notes_on_the_results": {"notes": ["In this calculation it is an insulator. The moment on O2 (0.11 μB) counts as induced, and not as a spin. Induced moments are by Hirshfeld's partitioning.", "All of one atom's couplings add up to: Gd +10.3, Fe +41.8 meV. In such a sum each counts as positive where it favours this order. The model fades them out between 7 and 14 Å, and each sum is of the faded ones, though the chief couplings are given whole. In the model, parallel spins lie 39 meV per spin above this order, with the structure held.", "Cooled in UppASD, the model ends in a spiral or canted state, 1.6 meV per spin below this order. That gain is 10.9% of the cooled state's energy. In that state the Gd–Fe pairs at 2.99 Å that are parallel in this order have a mean cosine of −0.30, and the Fe–Fe pairs at 3.61 Å that are opposed in this order have a mean cosine of −0.28.", "In a classical Monte Carlo (UppASD) the cooled state orders at 41 K, against 139 K in mean field. Since that state isn't the collinear order that was calculated, neither of its temperatures is given as a value. Couplings from small turns may not hold so far from the calculated order, so they suggest only that turning some spins would lower it. In one direction its order has next to no stiffness, since its layers or chains are hardly coupled or since couplings cancel, and a lone layer or chain of such spins never quite orders. So the Monte Carlo's figure is only an estimate: the temperature at which the order spreads across the finite sample that was simulated, or across one of its layers. Whether and where the real crystal orders would depend on its anisotropy and on quantum fluctuations, which are left out.", "The response is on a k-mesh of 72 points, with a smearing of 0.05 eV.", "With the same couplings, quantum spins that all had one S would have mean-field and Curie–Weiss temperatures (S + 1)/S times as large as these classical ones. But the model's moments differ in size, and if the real spins do too, no such factor holds.", "For Cr, Mn, Fe and Ni, r²SCAN's couplings are usually too strong (judging by Alaei et al., arXiv:2504.15764). Classical spins order too low, which partly hides that in the temperature.", "The remaining notes are on the crystal's structure and ground state.", "The crystal's structure is within 0.1 Å of space group Cmcm.", "The crystal's relaxation began in space group Cmcm with 12 atoms in the primitive cell, and didn't keep that symmetry.", "Started from a learned potential's guess instead, DFT relaxes the crystal into another form, with space group Cmcm and 19.03 Å³ per atom, which is 55 meV per atom lower, and which the energy above the hull doesn't count.", "In rougher runs, whose k-points may differ, another magnetic order lies only 2.8 meV per Gd or Fe atom above the one that is given, and has a gap in r²SCAN+U that is about 0.9 eV narrower."]}, "run_times": {"this_property": ["r²SCAN single point (24 atoms, 45 k-points, spin-polarised, light settings): 36 s on 16 vCPUs (Intel Xeon).", "r²SCAN single point with exchange couplings (24 atoms, 72 k-points, spin-polarised): 11 min on 16 vCPUs (Intel Xeon).", "UppASD, classical Heisenberg Monte Carlo temperature scan with the model's ground state (8 spins and 752 couplings per cell, supercells of some thousands of spins): 9.8 min on 2 vCPUs (AMD EPYC).", "Together these used 3.4 vCPU-hours."]}}